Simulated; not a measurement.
{"formula": "LiAg2UCl8", "space_group": "P2/m", "property": "band gap", "method": {"name": "HSE06, without phonons or spin–orbit coupling", "program": "dft", "known_error": "We have no test on such magnets, and in our tests on four magnetic dioxides of actinides HSE06 missed the measured gap by 0.3 eV on average."}, "notes": ["Whether the gap is direct is judged in the zone of the magnetic cell, which is twice as large as the crystal's primitive cell and folds its bands.", "Spin–orbit coupling, which is left out, splits a partly filled f shell, and may change this gap markedly.", "The remaining notes are on the crystal's structure and ground state.", "A partly filled 5f shell has several states in r²SCAN, and a calculation can end in one that is up to 0.1 eV per atom above the lowest, with another gap and another ranking of the magnetic orders. In our tests against measurement, r²SCAN bound uranium's fluorides and chlorides too strongly, by 0.06 to 0.24 eV per atom, and most at its highest valences.", "The ground state's moments on uranium are the spins alone, without the orbital moments that spin–orbit coupling brings. The real moments on uranium, and their order, may be quite different, or they may vanish.", "r²SCAN puts the filled 5f levels of uranium too high and the empty ones too low, so the real gap may be much wider than r²SCAN's, as it was by 1.5 to 2 eV in our tests of three dioxides.", "r²SCAN+rVV10 can choose the wrong magnetic order, or give one to a crystal that really has none."], "caution": "The crystal's structure or ground state is in some doubt; see the notes after the results.", "values": {"band_gap_eV": 1.81, "gap_type": "direct", "least_direct_gap_eV": 1.81, "band_gap_with_spin_orbit_eV": null}, "structure": {"cell": {"a": 6.005, "b": 7.797, "c": 6.34, "beta": 93.94}, "sites": [["Li", "1a", 0, 0, 0], ["Ag", "2l", 0.5, 0.2225, 0.5], ["U", "1b", 0, 0.5, 0], ["Cl", "2m", 0.2418, 0, 0.3102], ["Cl", "2n", 0.2599, 0.5, 0.3361], ["Cl", "4o", 0.2338, 0.2671, 0.8451]], "relaxed_in": "r²SCAN+rVV10", "starting_structure": "a calculated one from the Alexandria database"}, "ground_state": {"method": "r²SCAN+rVV10", "program": "dft", "energy_above_hull_meV_per_atom": 57, "band_gap_eV": 0.89, "band_gap_with_spin_orbit_eV": 0.72, "magnetic_order": "antiferromagnetic"}, "notes_on_the_results": {"notes": ["HSE06 with spin–orbit coupling isn't set up here for magnets. The change that the coupling makes in r²SCAN+rVV10 would leave a gap of 1.64 eV, but what it does to this partly filled shell there needn't hold in HSE06.", "The remaining notes are on the crystal's structure and ground state.", "The crystal's relaxation began in space group P-1 with 12 atoms in the primitive cell, and ended within 0.03 Å of the higher symmetry of space group P2/m.", "The crystal's strongest bonds, judged by their lengths, formed layers before its relaxation, and now form a three-dimensional network."]}, "run_times": {"this_property": ["HSE06 single point with band energies, 2 runs (24 atoms, 12 k-points, bands at 5 k-points, spin-polarised): 7.3 to 14 min each on 32 vCPUs (Intel Xeon).", "PBEsol+U single point, 2 runs (24 atoms, 6 k-points, spin-polarised): 69 to 70 s each on 4 vCPUs (Intel Xeon).", "PBEsol+U search for the lowest filling of the orbitals (24 atoms, 6 k-points, spin-polarised, light settings): 2.7 min on 4 vCPUs (Intel Xeon).", "Together these used 12 vCPU-hours."]}}